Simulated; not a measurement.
{"material": "amorphous Si₀.₈Ga₀.₂O₁.₉ on monolayer WS₂", "family": "amorphous insulators on monolayer channels", "design": {"channel": "WS2", "host": "Si", "guest": "Ga", "share": 0.2, "nitrogen": 0}, "what": "one periodic stack of amorphous Si₀.₈Ga₀.₂O₁.₉ and monolayer WS₂, with two interfaces", "formula": "Ga8W12H8O80S24Si32", "method": "A stack is periodic, with one perfect trigonal prismatic sheet of 12 formula units between the two faces of a film of the insulator. The film was melted and quenched alone by the learned potential PET-MAD, with every mass set to 25 u, and four hydrogens on each face, which extra anions balance (two H₂O in an oxide). Restraints kept it within 21 Å, the anions apart, and each hydrogen on an anion near its face. That potential, with D3's dispersion, laid the sheet on the film and set the stack's height. Then r²SCAN+rVV10 relaxed its atoms for up to about eight steps at Γ, and r²SCAN at one other k-point lined up the sheet and the film's middle by the potentials at their atoms. The insulator's edges are medians over 6 cells of the glass alone, which PET-MAD quenched and r²SCAN relaxed. They are from PBE0 with 1/ε∞ of exact exchange, in one snapshot of PET-MAD's zero-point and 300 K vibrations. The sheet is cut from the 2H crystal, as r²SCAN+rVV10 relaxes that. Its edges are the free sheet's in HSE06, each moved as spin–orbit coupling moves r²SCAN's. The code is our DFT code, but for the crystal, the spin–orbit shifts and the glass's ε∞, which are VASP's.", "check_against_measurements": {"summary": "This method failed its check, against 20 barriers for holes by photoemission on MoS₂ and WS₂ of one or more layers. A change of insulator was 1.31 eV off (root mean square), where 0.5 was allowed and predicting no change gives 1.28. The values were 1.0 eV off, and the worst, one each of TiO₂ and ZnO, 2.5 eV. Three changes of channel on silica were 0.95 eV off, against 0.57. Six conduction edges by internal photoemission were from 0.4 eV too low to 1.4 eV too high. These figures are from before hydrogen was tethered to the anions in the melt. The channel's gap, which the barrier for electrons subtracts, is unchecked, as are the density, the permittivity and the bonds.", "properties": {}}, "caveats": ["The barriers rest on the dipoles of the film's faces, which the potential and the assumed amount of hydrogen set, and the standard errors leave that out. The potential feels no long-range field, and nothing keeps a film unpolarised. So a stack's barriers are for the film's middle, between faces whose own can differ by 2 eV. An insulator that is grown on a sheet may meet it quite differently, and its screening of the sheet's gap isn't included.", "A stack has a gap if r²SCAN gives it over 0.3 eV at its one k-point. The others are averaged in, and the mean is unsound if they are the majority.", "By our own rule, a cell is partly crystallised if its cations' strongest Bragg peak is over half a perfect crystal's. Glassy ones have 0.15 to 0.4 of it, and some lie between.", "The hybrid's gaps of these glasses can miss those of real films by about 2 eV either way. Silica's is 9.9 eV against a measured 8.9 (Afanas'ev and Stesmans, 2000).", "The quick quench leaves defects in some films, such as molecules of water, or silicon with under four anions."], "against_photoemission": "This very pair wasn't compared. In the check's SiO₂ on monolayer WS₂, the barrier for holes is 0.97 eV above one group's measured value. In the check's SiO₂ on multilayer WS₂, the insulator's conduction edge over the channel's valence edge is 0.59 eV above one group's measured value, and the barrier for holes is 0.85 eV above one group's measured value. This design may miss by another amount.", "this_stack": {"electron_barrier_ev": 1.934, "hole_barrier_ev": 4.192, "r2scan_gap_at_one_k_point_ev": 2.467}, "mean_of_all_stacks": {"electron_barrier_ev": 1.771, "hole_barrier_ev": 4.358, "percent_with_a_gap": 93.75}, "partly_crystallised": false, "strongest_bragg_peak_of_the_cations": 0.271, "closest_pair_across_without_hydrogen": {"atoms": "S–O", "angstrom": 2.93}, "hydrogens_on_no_anion": 0, "oxygens_with_two_or_more_hydrogens": 1, "silicons_with_under_four_anions": 0, "quench_ps": 13.8, "structure_from_learned_potential": {"lattice_angstrom": [[10.97, 0.0, 0.0], [-5.485, 9.5, 0.0], [0.0, 0.0, 26.165]], "sites_fractional": [["W", 0.1456, 0.665, 0.0662], ["S", 0.8133, 0.3316, 0.0065], ["S", 0.8115, 0.3304, 0.1258], ["W", 0.311, 0.9966, 0.0647], ["S", 0.9791, 0.6636, 0.0063], ["S", 0.9789, 0.6652, 0.1257], ["W", 0.1455, 0.1637, 0.0655], ["S", 0.8112, 0.83, 0.0057], ["S", 0.8119, 0.8309, 0.1252], ["W", 0.312, 0.4972, 0.0663], ["S", 0.9792, 0.1652, 0.0061], ["S", 0.9791, 0.1641, 0.1255], ["W", 0.4786, 0.8308, 0.0663], ["S", 0.1455, 0.4984, 0.0071], ["S", 0.1458, 0.4984, 0.126], ["W", 0.4784, 0.33, 0.0656], ["S", 0.145, 0.9973, 0.0053], ["S", 0.1463, 0.9976, 0.125], ["W", 0.6451, 0.6644, 0.0658], ["S", 0.3129, 0.3317, 0.0062], ["S", 0.3126, 0.3301, 0.1255], ["W", 0.8124, 0.9975, 0.0656], ["S", 0.4771, 0.6639, 0.007], ["S", 0.479, 0.6643, 0.1259], ["W", 0.646, 0.1639, 0.0656], ["S", 0.3125, 0.8299, 0.0061], ["S", 0.3121, 0.8327, 0.1252], ["W", 0.8128, 0.4976, 0.0663], ["S", 0.48, 0.1645, 0.0056], ["S", 0.4773, 0.1614, 0.124], ["W", 0.9788, 0.831, 0.0654], ["S", 0.6463, 0.4971, 0.0067], ["S", 0.6452, 0.4977, 0.1251], ["W", 0.979, 0.3309, 0.0663], ["S", 0.6448, 0.9967, 0.0062], ["S", 0.6456, 0.9979, 0.1255], ["O", 0.6653, 0.2887, 0.3153], ["Ga", 0.3505, 0.9857, 0.7726], ["O", 0.7451, 0.2585, 0.5606], ["O", 0.8803, 0.625, 0.5049], ["O", 0.4344, 0.7506, 0.4333], ["O", 0.1703, 0.4625, 0.813], ["O", 0.6616, 0.5934, 0.5548], ["O", 0.047, 0.891, 0.6945], ["O", 0.5962, 0.7817, 0.2742], ["O", 0.1383, 0.4264, 0.716], ["Si", 0.5154, 0.8561, 0.4801], ["O", 0.5926, 0.0198, 0.4635], ["Ga", 0.3349, 0.2473, 0.7675], ["O", 0.8719, 0.0702, 0.4857], ["Si", 0.3685, 0.768, 0.5803], ["O", 0.7163, 0.4119, 0.6308], ["O", 0.6726, 0.6815, 0.7116], ["O", 0.9139, 0.7866, 0.3236], ["O", 0.79, 0.9923, 0.5827], ["Ga", 0.3281, 0.5148, 0.7081], ["O", 0.237, 0.3077, 0.3646], ["O", 0.6199, 0.2601, 0.4343], ["O", 0.8752, 0.8497, 0.5322], ["Si", 0.9928, 0.233, 0.4768], ["Si", 0.8863, 0.0726, 0.6321], ["O", 0.5323, 0.4308, 0.4743], ["O", 0.9662, 0.4806, 0.5956], ["Si", 0.3862, 0.0101, 0.6488], ["Si", 0.1663, 0.175, 0.4039], ["O", 0.8153, 0.0058, 0.6862], ["Si", 0.1344, 0.0467, 0.6687], ["O", 0.6298, 0.6125, 0.8071], ["O", 0.6346, 0.8818, 0.7814], ["O", 0.9292, 0.6977, 0.7701], ["O", 0.0175, 0.5882, 0.4349], ["O", 0.2503, 0.5979, 0.5786], ["O", 0.8726, 0.52, 0.2646], ["O", 0.1832, 0.7086, 0.8973], ["O", 0.9533, 0.7921, 0.4238], ["O", 0.1762, 0.1598, 0.7194], ["O", 0.3925, 0.7728, 0.335], ["O", 0.1769, 0.2227, 0.8155], ["Si", 0.5277, 0.4485, 0.5353], ["O", 0.0039, 0.3141, 0.5299], ["Si", 0.3652, 0.6646, 0.3817], ["O", 0.3753, 0.7854, 0.2344], ["O", 0.2821, 0.1256, 0.4117], ["Si", 0.589, 0.1074, 0.4159], ["O", 0.3345, 0.8659, 0.6161], ["Si", 0.4819, 0.8325, 0.2822], ["O", 0.9474, 0.4683, 0.7731], ["O", 0.3554, 0.4738, 0.6454], ["Ga", 0.7386, 0.8634, 0.7316], ["O", 0.9455, 0.231, 0.7758], ["O", 0.4389, 0.4134, 0.2903], ["O", 0.5049, 0.3749, 0.378], ["O", 0.2744, 0.0678, 0.6419], ["Si", 0.0445, 0.3977, 0.7657], ["Si", 0.4681, 0.7855, 0.7882], ["O", 0.4277, 0.1699, 0.7929], ["O", 0.4367, 0.0182, 0.3891], ["O", 0.3581, 0.1168, 0.3112], ["Ga", 0.9733, 0.7038, 0.2798], ["O", 0.9717, 0.3238, 0.4311], ["O", 0.9361, 0.5726, 0.686], ["Si", 0.3731, 0.5578, 0.5939], ["Si", 0.6027, 0.397, 0.4268], ["O", 0.6402, 0.8333, 0.5022], ["Si", 0.614, 0.5483, 0.7491], ["O", 0.9447, 0.4526, 0.3499], ["Si", 0.3151, 0.0429, 0.3664], ["O", 0.7012, 0.1155, 0.3726], ["Si", 0.5215, 0.5866, 0.852], ["O", 0.5556, 0.2827, 0.2201], ["O", 0.3169, 0.0193, 0.8919], ["O", 0.576, 0.0062, 0.2833], ["O", 0.1322, 0.8046, 0.245], ["O", 0.5259, 0.3117, 0.5598], ["O", 0.3949, 0.4678, 0.5491], ["O", 0.5336, 0.1327, 0.6252], ["O", 0.9221, 0.9334, 0.7706], ["O", 0.401, 0.6774, 0.742], ["Ga", 0.2436, 0.6006, 0.8736], ["O", 0.9195, 0.2336, 0.6259], ["Si", 0.9019, 0.6349, 0.4444], ["O", 0.3977, 0.9781, 0.7071], ["Si", 0.6276, 0.2756, 0.5937], ["Si", 0.8801, 0.5379, 0.6282], ["Si", 0.7948, 0.939, 0.5255], ["O", 0.4388, 0.6801, 0.8438], ["O", 0.4029, 0.8353, 0.5237], ["O", 0.441, 0.5757, 0.3661], ["Si", 0.0125, 0.8789, 0.3711], ["O", 0.1671, 0.8952, 0.3588], ["Si", 0.842, 0.3912, 0.3014], ["O", 0.8391, 0.2445, 0.2838], ["Si", 0.9106, 0.3208, 0.5771], ["Ga", 0.0256, 0.1268, 0.7658], ["O", 0.2035, 0.4262, 0.9012], ["Si", 0.2265, 0.368, 0.8474], ["Si", 0.8294, 0.6915, 0.5492], ["O", 0.3954, 0.4245, 0.8466], ["O", 0.1998, 0.5507, 0.3883], ["O", 0.1659, 0.9365, 0.7863], ["O", 0.7052, 0.4683, 0.7461], ["Si", 0.6879, 0.143, 0.3129], ["Si", 0.0226, 0.8609, 0.7559], ["O", 0.3846, 0.8615, 0.8069], ["O", 0.4901, 0.73, 0.5998], ["O", 0.8989, 0.6807, 0.6022], ["Ga", 0.4922, 0.2806, 0.2831], ["O", 0.4407, 0.4325, 0.7408], ["O", 0.0376, 0.0753, 0.6302], ["O", 0.1289, 0.223, 0.4573], ["Si", 0.8769, 0.5472, 0.7432], ["O", 0.5916, 0.615, 0.9076], ["O", 0.7572, 0.5291, 0.415], ["O", 0.0309, 0.0355, 0.3783], ["Si", 0.4004, 0.4185, 0.3494], ["Si", 0.0347, 0.4742, 0.4021], ["H", 0.5649, 0.6836, 0.2799], ["H", 0.2857, 0.783, 0.2379], ["H", 0.5661, 0.3635, 0.2018], ["H", 0.1824, 0.8978, 0.26], ["H", 0.3931, 0.0608, 0.9161], ["H", 0.2341, 0.8054, 0.8847], ["H", 0.6751, 0.7018, 0.9165], ["H", 0.3519, 0.0821, 0.8626]]}, "structure_after_r2scan": {"lattice_angstrom": [[10.97, 0.0, 0.0], [-5.485, 9.5, 0.0], [0.0, 0.0, 26.165]], "sites_fractional": [["W", 0.0982, 0.6413, 0.0676], ["S", 0.7649, 0.3077, 0.0078], ["S", 0.7657, 0.3074, 0.1278], ["W", 0.2641, 0.9738, 0.0672], ["S", 0.9313, 0.6405, 0.0076], ["S", 0.9319, 0.6416, 0.1278], ["W", 0.0981, 0.1409, 0.0676], ["S", 0.7646, 0.8078, 0.0076], ["S", 0.7647, 0.8078, 0.1274], ["W", 0.2648, 0.4743, 0.0676], ["S", 0.9318, 0.1415, 0.0075], ["S", 0.9316, 0.1411, 0.1276], ["W", 0.4314, 0.8079, 0.0679], ["S", 0.0982, 0.4748, 0.0078], ["S", 0.0984, 0.4747, 0.1277], ["W", 0.431, 0.3069, 0.0679], ["S", 0.0976, 0.9743, 0.0073], ["S", 0.098, 0.9741, 0.1274], ["W", 0.5975, 0.6411, 0.0674], ["S", 0.2652, 0.3075, 0.0078], ["S", 0.2645, 0.3075, 0.1278], ["W", 0.7648, 0.9748, 0.0676], ["S", 0.4305, 0.6412, 0.0076], ["S", 0.4313, 0.6411, 0.1277], ["W", 0.5985, 0.141, 0.068], ["S", 0.2652, 0.8077, 0.0076], ["S", 0.2644, 0.808, 0.1272], ["W", 0.7654, 0.4741, 0.0679], ["S", 0.4322, 0.1413, 0.0079], ["S", 0.4295, 0.1384, 0.1272], ["W", 0.9315, 0.8075, 0.0674], ["S", 0.5982, 0.4732, 0.0083], ["S", 0.5981, 0.4752, 0.1273], ["W", 0.9318, 0.3079, 0.0676], ["S", 0.5979, 0.9745, 0.0077], ["S", 0.5984, 0.9744, 0.128], ["O", 0.6819, 0.2982, 0.3174], ["Ga", 0.3648, 0.9929, 0.772], ["O", 0.7599, 0.2657, 0.5594], ["O", 0.8828, 0.6243, 0.5043], ["O", 0.457, 0.7616, 0.4313], ["O", 0.177, 0.4626, 0.8129], ["O", 0.6755, 0.6037, 0.5578], ["O", 0.0581, 0.8973, 0.6931], ["O", 0.6001, 0.788, 0.2698], ["O", 0.1511, 0.4273, 0.7157], ["Si", 0.5322, 0.864, 0.4793], ["O", 0.6075, 0.0291, 0.4649], ["Ga", 0.3471, 0.2543, 0.7693], ["O", 0.8894, 0.0768, 0.4844], ["Si", 0.3836, 0.7753, 0.5796], ["O", 0.7323, 0.4203, 0.6291], ["O", 0.6856, 0.6855, 0.7103], ["O", 0.9287, 0.795, 0.3253], ["O", 0.807, 0.0018, 0.5815], ["Ga", 0.3404, 0.5171, 0.7074], ["O", 0.2529, 0.3149, 0.3644], ["O", 0.6322, 0.2681, 0.4356], ["O", 0.8917, 0.8572, 0.5319], ["Si", 0.0101, 0.2405, 0.4767], ["Si", 0.9003, 0.0797, 0.6318], ["O", 0.5584, 0.451, 0.4737], ["O", 0.982, 0.4872, 0.5945], ["Si", 0.4011, 0.019, 0.6479], ["Si", 0.1841, 0.1833, 0.4041], ["O", 0.8278, 0.0091, 0.6852], ["Si", 0.1482, 0.0545, 0.6685], ["O", 0.6414, 0.6157, 0.806], ["O", 0.6464, 0.8849, 0.78], ["O", 0.9433, 0.7021, 0.7685], ["O", 0.0349, 0.5968, 0.4373], ["O", 0.2652, 0.6054, 0.5784], ["O", 0.8882, 0.5293, 0.2663], ["O", 0.1857, 0.7084, 0.8918], ["O", 0.9692, 0.7996, 0.4254], ["O", 0.1892, 0.1651, 0.7197], ["O", 0.403, 0.7794, 0.3338], ["O", 0.1852, 0.2238, 0.8164], ["Si", 0.5456, 0.4607, 0.5347], ["O", 0.0189, 0.317, 0.5307], ["Si", 0.3815, 0.6733, 0.3804], ["O", 0.385, 0.8085, 0.2341], ["O", 0.3, 0.1344, 0.4122], ["Si", 0.6046, 0.1165, 0.4168], ["O", 0.3514, 0.8756, 0.6148], ["Si", 0.4917, 0.8444, 0.2811], ["O", 0.9585, 0.4705, 0.7716], ["O", 0.3703, 0.4801, 0.6444], ["Ga", 0.7514, 0.8668, 0.7309], ["O", 0.9558, 0.2322, 0.7744], ["O", 0.4524, 0.416, 0.2893], ["O", 0.5208, 0.3854, 0.3782], ["O", 0.2868, 0.0735, 0.6411], ["Si", 0.0548, 0.399, 0.7648], ["Si", 0.4795, 0.7893, 0.7866], ["O", 0.4393, 0.1755, 0.7939], ["O", 0.4536, 0.0261, 0.3892], ["O", 0.3715, 0.1221, 0.3117], ["Ga", 0.9861, 0.7136, 0.2801], ["O", 0.9891, 0.3331, 0.432], ["O", 0.9513, 0.5779, 0.685], ["Si", 0.3885, 0.5656, 0.5933], ["Si", 0.621, 0.4078, 0.426], ["O", 0.6569, 0.8412, 0.5016], ["Si", 0.6264, 0.5522, 0.7479], ["O", 0.963, 0.4646, 0.3512], ["Si", 0.3307, 0.0494, 0.3669], ["O", 0.7191, 0.1259, 0.3745], ["Si", 0.5313, 0.5895, 0.8504], ["O", 0.576, 0.2807, 0.2213], ["O", 0.3151, 0.0123, 0.8893], ["O", 0.5929, 0.0166, 0.2856], ["O", 0.1381, 0.8168, 0.2425], ["O", 0.5425, 0.3217, 0.5578], ["O", 0.4106, 0.4775, 0.5476], ["O", 0.5473, 0.1425, 0.6239], ["O", 0.9336, 0.9363, 0.7698], ["O", 0.4116, 0.6812, 0.7404], ["Ga", 0.2551, 0.6049, 0.8727], ["O", 0.9299, 0.2399, 0.6266], ["Si", 0.9165, 0.6409, 0.4444], ["O", 0.4148, 0.9899, 0.7063], ["Si", 0.6426, 0.2843, 0.5921], ["Si", 0.8966, 0.5452, 0.627], ["Si", 0.8118, 0.9468, 0.5246], ["O", 0.4493, 0.6833, 0.8416], ["O", 0.4171, 0.8385, 0.5223], ["O", 0.4548, 0.5833, 0.3634], ["Si", 0.0285, 0.8862, 0.3725], ["O", 0.1825, 0.9012, 0.3606], ["Si", 0.8581, 0.4012, 0.3032], ["O", 0.8574, 0.2553, 0.2862], ["Si", 0.9245, 0.3263, 0.5769], ["Ga", 0.0377, 0.1296, 0.7661], ["O", 0.2212, 0.4342, 0.901], ["Si", 0.2367, 0.3716, 0.8471], ["Si", 0.843, 0.6985, 0.5493], ["O", 0.4052, 0.4272, 0.8427], ["O", 0.2173, 0.5599, 0.3901], ["O", 0.1792, 0.9425, 0.7841], ["O", 0.718, 0.4726, 0.7446], ["Si", 0.7058, 0.1535, 0.3145], ["Si", 0.035, 0.8655, 0.7545], ["O", 0.3975, 0.8667, 0.805], ["O", 0.5052, 0.7377, 0.5994], ["O", 0.9178, 0.6892, 0.6013], ["Ga", 0.5054, 0.2833, 0.2821], ["O", 0.4535, 0.4361, 0.7394], ["O", 0.053, 0.0858, 0.63], ["O", 0.1475, 0.2326, 0.4576], ["Si", 0.8896, 0.551, 0.742], ["O", 0.5932, 0.6129, 0.9068], ["O", 0.7771, 0.5349, 0.4123], ["O", 0.0479, 0.0433, 0.3793], ["Si", 0.4158, 0.4257, 0.3482], ["Si", 0.0523, 0.4842, 0.4032], ["H", 0.5651, 0.6884, 0.2725], ["H", 0.2952, 0.8057, 0.2376], ["H", 0.5899, 0.361, 0.2016], ["H", 0.184, 0.9144, 0.2533], ["H", 0.3802, 0.0497, 0.9175], ["H", 0.2393, 0.8076, 0.8816], ["H", 0.6658, 0.7009, 0.9205], ["H", 0.3577, 0.0834, 0.8627]]}, "definitions": "The barrier for holes is the channel's valence edge less the insulator's, and that for electrons is the insulator's conduction edge less the channel's. By our own rule, the glass's valence edge passes over one filled level for every 20 anions, which in oxides usually puts it 0.2 to 0.7 eV under the highest, and with nitrogen can put it further. Its conduction edge passes over up to as many empty levels that are spread over fewer than ten atoms.", "run_times": ["r²SCAN and HSE06 on the channel in our DFT code, 2 runs (3 to 12 atoms): 22 to 28 s each on 16 vCPUs (AMD EPYC, Intel Xeon).", "melt, quench and vibrations of the glass with PET-MAD, 6 runs (116 atoms): 928 to 2,333 s each on 4 vCPUs (AMD EPYC, Intel Xeon).", "r²SCAN relaxation of the glass in our DFT code, 6 runs (116 atoms): 116 to 770 s each on 16 vCPUs (AMD EPYC, Intel Xeon).", "levels of the glass in our DFT code, once with HSE06 and twice with dielectric-dependent PBE0, 6 runs (116 atoms): 387 to 1,150 s each on 16 vCPUs (AMD EPYC, Intel Xeon).", "melt and quench of the film with PET-MAD, 16 runs (128 atoms): 1,965 to 2,548 s each on 4 vCPUs (AMD EPYC).", "relaxation of the sheet on the film with PET-MAD and D3, 16 runs (164 atoms): 379 to 715 s each on 4 vCPUs (AMD EPYC).", "r²SCAN+rVV10 relaxation of the stack in our DFT code, 16 runs (164 atoms): 47 to 336 s each on 16 vCPUs (AMD EPYC, Intel Xeon)."]}